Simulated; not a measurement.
{"film": "densified amorphous SiO₂", "guest": "Pt", "method": "Plane-wave PAW DFT in our DFT code, at Γ, in fixed periodic cells with one added atom of the guest. Many starts were proposed by a learned potential, and r²SCAN found every structure here, with a cutoff of 330 eV, coarse grids and a held total spin. Energies are single points at those structures, with a free spin and the program's search for lower electronic states, in r²SCAN, r²SCAN+rVV10 and PBEsol at 570 eV, and in HSE06 and DD-PBE0 at 510 eV. (The cutoffs are smooth, and the program's warnings quote their upper ends, 10% higher.) Another method may prefer another site, spin or path than r²SCAN's. DD-PBE0 is PBE0 with 1/ε∞ of exact exchange, here 0.43. A full shell with a wide gap was tested for a magnetic state only in r²SCAN. There is no spin–orbit coupling, and no thermal or zero-point term. A cell's highest filled and lowest empty Kohn–Sham levels are given where they lie at the guest, shifted for its images, which can put them outside the gap.", "cells": "The film is modelled by 5 periodic cells, with no surface, which were chosen from 12 for a low energy and a wide gap. Each was built from chosen groups, with no dangling bond, by Wooten, Winer and Weaire's bond switching on our own rough springs, at a chosen 2.7 g/cm³, so its chemistry is assumed, and a deposited film has more defects. The learned potential PET-MAD-S 1.6 then relaxed each, with or without a brief anneal, and kept whichever of 40 or more local disturbances lowered it, and r²SCAN+rVV10 relaxed it to zero stress. This record uses 2 of them.", "check_against_measurements": "We found no measured energy of solution or charge level to check these against. Ten ions' bonds in silica, two silicate glasses and As₂Se₃ were a mean of 3.7% from those in X-ray absorption, and mostly too long, which missed our mark of 3%. The measured ions have compensating charges nearby, which these lack, and six are in a glass of another composition.", "known_errors": "Cells scatter by a median 0.14 eV, and in 10 trials another seed's first search moved the stablest energy by a mean of 0.15 eV (each about 6% of a typical one), and at worst by 0.65 eV. In cells four times as large, 9 energies at charge +1 moved by a mean of 0.02 eV (about 1%), 16 at +2 by 0.10 eV (2%), and 10 at higher charges by 0.25 eV (5%), and at worst by 0.53 eV. About a tenth of charged sites have a potential that is centred away from the guest, and can be further off. VASP's r²SCAN, at the same structures, differed from 21 energies of solution by a mean of 0.04 eV (1.5%). A search twice as hard found a site over 0.1 eV lower for 16 of 81 charges, and ended that much higher for 3. Real films have rarer and deeper sites, and other defects, than a few small cells do, and their density may differ.", "film_alone": {"atoms_in_a_cell": {"Si": 40, "O": 80}, "density_g_per_cm3": 2.57, "r²SCAN_permittivity_at_Γ_as_a_median_of_three_cells": {"static": 4.32, "optical": 2.33}, "gap_at_Γ_eV": {"r²SCAN": 6.37, "r²SCAN+rVV10": 6.26, "PBEsol": 5.62, "HSE06": 7.54, "DD-PBE0": 10.23}}, "definitions": "An energy of solution is that of moving one atom from its own crystal (fcc Pt, relaxed in each semilocal method on a dense mesh), or from the vacuum, to the lowest site found in a cell. Any electrons go to or from the middle of that method's gap. A real contact sets another Fermi level, and each eV higher adds the charge × 1 eV, so a negative energy needn't mean that the metal dissolves. A charge is the whole cell's, and needn't be the guest's oxidation state. Its images are corrected by Kumagai and Oba's scheme. Charges from −1 to +3 were tried. A learned potential relaxed over 100 starts in a cell, in its voids and its bonds, and at each charge r²SCAN relaxed the lowest few and some others. The guest replaces no atom, so a slow reaction with the film could end lower. A charge has values only if r²SCAN leaves no loose electron, hole or spin in the film in at least half of the cells, though the film's own bonds may take up or give a pair of electrons. A level under 0 or over the gap lies in a band. Two of the film's atoms count as bonded up to 0.33 Å over their covalent radii's sum, unless both are Si, Ge, B or P and they share two or more N, O or C neighbours. A bond is listed as broken or made only if their distance also changes by over 0.5 Å, and a metal's contacts with metals, Si or Ge aren't listed.", "stablest_charge_at_mid-gap": {"r²SCAN": "0", "r²SCAN+rVV10": "0", "PBEsol": "0", "HSE06": "0", "DD-PBE0": "0"}, "its_mean_energy_of_solution_eV": {"from_its_crystal": {"r²SCAN": 3.35, "r²SCAN+rVV10": 3.35, "PBEsol": 3.51}, "from_the_free_atom": {"r²SCAN": -2.32, "r²SCAN+rVV10": -2.76, "PBEsol": -2.9, "HSE06": -1.59, "DD-PBE0": -1.35}}, "references'_moments_μB": {"the_free_atom": 2.0}, "mean_charge_levels_over_the_valence_edge_eV": {"r²SCAN": {"+3/+2": -0.96, "+2/+1": 1.06, "+1/0": 2.11, "0/−1": 4.7}, "r²SCAN+rVV10": {"+3/+2": -0.96, "+2/+1": 1.08, "+1/0": 2.12, "0/−1": 4.68}, "PBEsol": {"+3/+2": -1.11, "+2/+1": 1.16, "+1/0": 1.55, "0/−1": 4.47}, "HSE06": {"+3/+2": -0.36, "+2/+1": 1.92, "+1/0": 3.08, "0/−1": 5.74}, "DD-PBE0": {"+3/+2": 0.91, "+2/+1": 3.35, "+1/0": 4.95, "0/−1": 7.42}}, "methods_agree_on": {"the_stablest_charge": true, "the_sign_from_its_crystal": true, "the_sign_from_the_free_atom": true}, "by_charge": {"−1": {"mean_from_its_crystal_eV": {"r²SCAN": 4.86, "r²SCAN+rVV10": 4.9, "PBEsol": 5.17}, "mean_from_the_free_atom_eV": {"r²SCAN": -0.81, "r²SCAN+rVV10": -1.21, "PBEsol": -1.24, "HSE06": 0.37, "DD-PBE0": 0.96}, "r²SCAN_lowest_sites": {"cell 1": {"from_its_crystal_eV": 4.82, "charge_correction_in_that_eV": 0.41, "film's_bonds_changed": {"broken": {"Si–O": 1}}, "neighbours_Å": "O 2.10, Si 2.18, O 2.46", "guest's_Bader_charge_e": -0.69, "cell's_moment_μB": 1.0, "guest's_Hirshfeld_moment_μB": 0.63, "highest_filled_level": {"over_the_film's_valence_edge_eV": 4.31, "share_on_the_guest": 0.56}, "lowest_empty_level": {"over_the_film's_valence_edge_eV": 5.97, "share_on_the_guest": 0.58}, "atoms_within_3.6_Å_of_the_guest_xyz": "O -0.58 0.84 -1.83; Si 2.07 -0.54 0.42; O -2.25 0.85 0.50; Si 0.69 0.50 -2.71; O 1.15 2.50 1.16; O -1.34 -0.08 2.76; O 1.26 -1.05 -2.67; O 2.70 0.39 1.70; O 2.27 -2.10 0.89; Si -2.66 0.10 1.88; O -1.33 -3.03 0.61; O -1.01 3.22 -0.18; Si -2.38 2.43 0.08; O 3.35 -0.35 -0.64; O 1.92 1.55 -2.55; O -0.49 -2.97 -1.88; O 1.01 -1.05 3.28"}, "cell 2": {"from_its_crystal_eV": 4.89, "charge_correction_in_that_eV": 0.38, "film's_bonds_changed": {"broken": {"Si–O": 1}}, "neighbours_Å": "O 2.04, Si 2.20, O 2.40, Si 2.52", "guest's_Bader_charge_e": -0.73, "cell's_moment_μB": 1.0, "guest's_Hirshfeld_moment_μB": 0.56, "highest_filled_level": {"over_the_film's_valence_edge_eV": 3.64, "share_on_the_guest": 0.48}, "lowest_empty_level": {"over_the_film's_valence_edge_eV": 5.27, "share_on_the_guest": 0.54}, "atoms_within_3.6_Å_of_the_guest_xyz": "O 0.22 1.05 1.74; Si 1.98 0.42 -0.87; O -2.38 -0.11 -0.25; Si -1.77 0.11 -1.79; O -0.76 1.01 -2.74; O 2.97 -0.90 -0.70; O 1.92 0.72 -2.49; O -1.68 -1.44 -2.37; Si 0.10 2.60 1.97; O 2.76 1.79 -0.34; O -2.63 0.24 2.21; Si 0.62 0.53 -3.43"}}}, "0": {"mean_from_its_crystal_eV": {"r²SCAN": 3.35, "r²SCAN+rVV10": 3.35, "PBEsol": 3.51}, "mean_from_the_free_atom_eV": {"r²SCAN": -2.32, "r²SCAN+rVV10": -2.76, "PBEsol": -2.9, "HSE06": -1.59, "DD-PBE0": -1.35}, "r²SCAN_lowest_sites": {"cell 1": {"from_its_crystal_eV": 3.45, "film's_bonds_changed": "none", "neighbours_Å": "O 2.04, O 2.10, Si 2.26", "guest's_Bader_charge_e": -0.16, "cell's_moment_μB": 0, "highest_filled_level": {"over_the_film's_valence_edge_eV": 2.29, "share_on_the_guest": 0.82}, "lowest_empty_level": {"over_the_film's_valence_edge_eV": 6.06, "share_on_the_guest": 0.3}, "atoms_within_3.6_Å_of_the_guest_xyz": "O 0.78 -1.07 -1.55; O -0.29 1.11 1.76; Si 1.72 -1.46 -0.02; Si -1.69 0.44 2.35; O 2.96 -0.41 -0.27; O -2.76 0.50 1.15; O 1.79 -1.86 1.61; O 2.19 1.86 1.12; Si 1.19 1.65 2.35; O -0.97 2.99 -0.29; Si -0.19 -1.91 -2.57; O -0.44 1.80 -2.70; O -2.66 1.36 -1.42; O -1.43 -1.09 2.80; Si -1.53 2.48 -1.74; Si 3.29 1.09 0.19; O -1.17 -0.76 -3.18; O -0.90 -3.06 -1.66"}, "cell 2": {"from_its_crystal_eV": 3.24, "film's_bonds_changed": {"broken": {"Si–O": 1}}, "neighbours_Å": "O 1.96, O 2.12, Si 2.17, O 2.56", "guest's_Bader_charge_e": -0.23, "cell's_moment_μB": 0, "highest_filled_level": {"over_the_film's_valence_edge_eV": 2.23, "share_on_the_guest": 0.73}, "lowest_empty_level": {"over_the_film's_valence_edge_eV": 5.93, "share_on_the_guest": 0.37}, "atoms_within_3.6_Å_of_the_guest_xyz": "O 0.45 0.30 1.88; O -0.57 -0.04 -2.04; Si 2.07 -0.11 -0.67; O -2.40 -0.83 -0.24; Si -2.03 -0.81 -1.79; Si 0.20 1.86 2.17; O 2.02 -0.07 -2.31; O 2.90 1.20 -0.21; O 2.76 -1.55 -0.34; Si 0.67 -0.30 -3.15; O 0.91 2.96 1.17; O -0.69 3.18 -0.89; O -2.52 -0.55 2.24; O -1.42 2.21 2.24"}}}, "+1": {"mean_from_its_crystal_eV": {"r²SCAN": 4.42, "r²SCAN+rVV10": 4.36, "PBEsol": 4.77}, "mean_from_the_free_atom_eV": {"r²SCAN": -1.24, "r²SCAN+rVV10": -1.75, "PBEsol": -1.64, "HSE06": -0.9, "DD-PBE0": -1.18}, "r²SCAN_lowest_sites": {"cell 1": {"from_its_crystal_eV": 4.39, "charge_correction_in_that_eV": 0.34, "film's_bonds_changed": "none", "neighbours_Å": "O 2.12, O 2.13, O 2.42", "guest's_Bader_charge_e": 0.57, "cell's_moment_μB": 1.0, "guest's_Hirshfeld_moment_μB": 0.82, "highest_filled_level": {"over_the_film's_valence_edge_eV": 1.07, "share_on_the_guest": 0.88}, "lowest_empty_level": {"over_the_film's_valence_edge_eV": 2.7, "share_on_the_guest": 0.77}, "atoms_within_3.6_Å_of_the_guest_xyz": "O -0.24 -2.03 0.56; O 0.45 1.95 -0.71; O -0.45 1.53 1.82; O 1.21 -2.00 -1.53; Si 1.64 1.64 -1.83; O 2.75 0.84 -1.02; Si 0.95 -2.94 -0.24; Si -1.94 2.09 1.34; O -1.22 -0.99 2.81; O -2.93 0.86 1.04; Si -1.16 -2.33 1.92; O 0.81 0.91 -3.01; O 2.17 2.13 1.25; Si 0.98 2.25 2.31; Si -0.62 3.17 -1.12; O -1.76 2.98 -0.01; O -3.27 -1.07 -0.68"}, "cell 2": {"from_its_crystal_eV": 4.46, "charge_correction_in_that_eV": 0.34, "film's_bonds_changed": "none", "neighbours_Å": "O 2.10, O 2.10, O 2.34", "guest's_Bader_charge_e": 0.54, "cell's_moment_μB": 1.0, "guest's_Hirshfeld_moment_μB": 0.79, "highest_filled_level": {"over_the_film's_valence_edge_eV": 1.05, "share_on_the_guest": 0.71}, "lowest_empty_level": {"over_the_film's_valence_edge_eV": 2.76, "share_on_the_guest": 0.74}, "atoms_within_3.6_Å_of_the_guest_xyz": "O 1.54 1.09 -0.92; O -1.72 -1.02 0.66; O 0.82 -0.05 2.19; Si -2.75 0.28 0.33; O -0.53 1.39 -2.58; O -2.59 0.90 -1.16; O -0.19 -3.02 -0.15; Si -1.30 -2.64 0.94; Si 2.30 2.07 0.22; Si 1.03 1.65 -2.44; Si 2.47 -0.26 1.95; O 1.17 -1.90 -2.26; O 1.15 2.79 1.07; O -1.31 -1.98 -2.21; O -2.61 1.40 1.47; O 2.77 -1.53 0.99; Si -0.03 -2.84 -1.74; Si -1.80 2.11 -1.88; O 3.05 1.07 1.21; O -1.33 3.16 -0.75"}}}, "+2": {"mean_from_its_crystal_eV": {"r²SCAN": 6.55, "r²SCAN+rVV10": 6.42, "PBEsol": 6.42}, "mean_from_the_free_atom_eV": {"r²SCAN": 0.88, "r²SCAN+rVV10": 0.31, "PBEsol": 0.01, "HSE06": 0.96, "DD-PBE0": 0.59}, "r²SCAN_lowest_sites": {"cell 1": {"from_its_crystal_eV": 6.6, "charge_correction_in_that_eV": 1.43, "film's_bonds_changed": "none", "neighbours_Å": "O 2.04, O 2.04, O 2.05, O 2.07", "guest's_Bader_charge_e": 0.94, "cell's_moment_μB": 0, "highest_filled_level": {"over_the_film's_valence_edge_eV": -1.3, "share_on_the_guest": 0.6}, "lowest_empty_level": {"over_the_film's_valence_edge_eV": 1.64, "share_on_the_guest": 0.58}, "atoms_within_3.6_Å_of_the_guest_xyz": "O -1.33 -0.78 -1.33; O 0.80 1.12 1.51; O -1.23 -0.32 1.60; O 1.58 0.17 -1.33; Si -0.77 1.25 2.13; Si 2.18 -1.43 -1.50; O -1.57 2.28 1.22; O 0.80 -2.14 -1.99; Si 2.09 0.31 2.24; Si -0.64 -1.68 -2.58; Si 1.91 1.76 -1.81; O 1.35 -1.06 2.67; O -0.97 -2.94 0.72; Si -1.59 -2.02 1.90; Si -2.98 -0.39 -1.23; O -3.19 0.87 -0.26; O 2.13 2.58 -0.44; O 2.74 -2.00 -0.11; O 3.32 0.19 1.23"}, "cell 2": {"from_its_crystal_eV": 6.5, "charge_correction_in_that_eV": 1.39, "film's_bonds_changed": "none", "neighbours_Å": "O 2.03, O 2.03, O 2.05, O 2.21", "guest's_Bader_charge_e": 0.96, "cell's_moment_μB": 0, "highest_filled_level": {"over_the_film's_valence_edge_eV": -1.14, "share_on_the_guest": 0.71}, "lowest_empty_level": {"over_the_film's_valence_edge_eV": 1.33, "share_on_the_guest": 0.6}, "atoms_within_3.6_Å_of_the_guest_xyz": "O 0.99 0.86 -1.54; O 1.05 0.85 1.52; O -1.03 -0.35 -1.74; O -0.50 -1.52 1.53; Si 0.10 0.24 -2.84; O 2.10 -1.51 1.28; Si 0.81 -2.51 1.18; Si 0.21 2.35 1.83; O 0.38 -3.08 -0.21; Si 2.41 -0.09 2.02; O -1.36 2.10 2.02; Si 2.70 1.09 -1.50; Si -2.26 -1.48 -2.00; O -3.05 0.24 1.41; O 0.74 3.26 0.59; O 3.38 -0.32 -1.15"}}}, "+3": {"mean_from_its_crystal_eV": {"r²SCAN": 10.69, "r²SCAN+rVV10": 10.51, "PBEsol": 10.34}, "mean_from_the_free_atom_eV": {"r²SCAN": 5.03, "r²SCAN+rVV10": 4.4, "PBEsol": 3.93, "HSE06": 5.09, "DD-PBE0": 4.79}, "r²SCAN_lowest_sites": {"cell 1": {"from_its_crystal_eV": 10.92, "charge_correction_in_that_eV": 3.16, "film's_bonds_changed": "none", "neighbours_Å": "O 2.03, O 2.07, O 2.08, O 2.11, O 2.27", "guest's_Bader_charge_e": 1.39, "cell's_moment_μB": 1.0, "guest's_Hirshfeld_moment_μB": 0.67, "lowest_empty_level": {"over_the_film's_valence_edge_eV": -1.31, "share_on_the_guest": 0.63}, "atoms_within_3.6_Å_of_the_guest_xyz": "O 1.24 0.53 1.52; O -1.23 -0.73 -1.50; O -1.24 1.65 0.27; O 1.73 -1.19 -0.14; O 0.69 0.80 -2.01; Si 2.34 -0.78 1.41; O -2.45 -0.14 1.51; Si -0.45 -0.05 -2.86; Si -2.09 1.41 1.74; O 0.94 2.89 -0.52; O -0.87 -3.02 0.30; Si 1.74 2.10 -1.69; Si -0.65 3.12 -0.40; O -0.88 1.43 2.83; Si 0.73 1.60 2.82; Si -2.95 -1.19 -1.61; Si 2.27 -2.55 -1.10; O 3.10 1.47 -1.08"}, "cell 2": {"from_its_crystal_eV": 10.47, "charge_correction_in_that_eV": 3.02, "film's_bonds_changed": {"broken": {"Si–O": 1}, "made": {"Si–O": 1}}, "neighbours_Å": "O 1.87, O 2.02, O 2.10, O 2.11", "guest's_Bader_charge_e": 1.22, "cell's_moment_μB": 1.0, "guest's_Hirshfeld_moment_μB": 0.42, "lowest_empty_level": {"over_the_film's_valence_edge_eV": -1.33, "share_on_the_guest": 0.41}, "atoms_within_3.6_Å_of_the_guest_xyz": "O 1.19 0.77 1.22; O 0.84 0.94 -1.58; O -1.10 -0.37 -1.75; O -0.48 -1.48 1.43; Si -0.03 0.29 -2.88; Si 0.78 -2.58 1.12; O 2.11 -1.65 1.22; Si 2.41 -0.19 1.90; Si 2.53 1.21 -1.51; O 0.29 -3.19 -0.23; O -3.00 0.36 1.28; Si -2.33 -1.49 -2.04; O 3.25 -0.18 -1.15; O -1.55 2.40 2.00; O -1.28 0.09 3.25; Si -1.17 -1.48 2.99; O 2.65 2.32 -0.37"}}}}, "run_times": ["the guest's starting places, by geometry alone, 2 runs: 10 to 11 s each on 4 vCPUs (AMD EPYC 9755).", "relaxations with a learned potential, and not DFT, 20 runs (121 atoms): 3 to 18 s each on one shared H100.", "relaxations at each charge, in r²SCAN at the searches' cutoff, in our DFT code, 2 runs (121 atoms): 149 to 168 s each on one H100.", "single points in r²SCAN, then r²SCAN+rVV10, then PBEsol, with the search for lower states, in our DFT code, 12 runs (120 to 121 atoms): 51 to 289 s each on 8 vCPUs (AMD EPYC, AMD EPYC 9755).", "single points in HSE06, then DD-PBE0, with the search for lower states, in our DFT code, 2 runs (120 atoms): 13 to 21 s each on one H200.", "single points in HSE06, then DD-PBE0, with the search for lower states, in our DFT code, 10 runs (121 atoms): 26 to 65 s each on one H100.", "relaxations of the film with the guest taken out, in r²SCAN at the searches' cutoff, in our DFT code, 2 runs (120 atoms): 370 to 373 s each on 4 vCPUs (AMD EPYC 9755).", "the free atom in r²SCAN, in our DFT code (1 atoms): 597 s on 8 vCPUs (Intel Xeon).", "the free atom in r²SCAN+rVV10, in our DFT code (1 atoms): 1,055 s on 8 vCPUs (Intel Xeon).", "the free atom in PBEsol, in our DFT code (1 atoms): 42 s on 8 vCPUs (AMD EPYC).", "the free atom in HSE06, in our DFT code (1 atoms): 280 s on 8 vCPUs (Intel Xeon).", "the free atom in DD-PBE0, in our DFT code (1 atoms): 213 s on 8 vCPUs (AMD EPYC 9755).", "the guest's own crystal, relaxed in r²SCAN, in our DFT code (1 atoms): 18 s on 8 vCPUs (Intel Xeon).", "the guest's own crystal, relaxed in r²SCAN+rVV10, in our DFT code (1 atoms): 19 s on 8 vCPUs (Intel Xeon).", "the guest's own crystal, relaxed in PBEsol, in our DFT code (1 atoms): 13 s on 8 vCPUs (Intel Xeon)."]}